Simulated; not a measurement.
{"formula": "La4Ni3O10", "space_group": "Cmce", "property": "relaxed structure and ground state", "method": {"name": "optB88-vdW", "program": "VASP 6.6.1", "in_general": "The crystal is relaxed with density functional theory in VASP, a plane-wave PAW code, using optB88-vdW, a nonlocal van der Waals functional, with spin. DFT starts from a learned potential's guess (PET-MAD or PET-OMat) where that lies near the starting structure, and from the starting structure too where the guess goes far. A few collinear magnetic orders are tried wherever a moment survives, and the relaxation keeps the starting symmetry unless such an order lowers it. All this is at 0 K, for perfectly ordered crystals, without zero-point energy, spin–orbit coupling or a Hubbard U. VASP gives the energies, forces and stresses, and our own optimiser moves the atoms and the cell, with the stress corrected for the finite cutoff.", "caveats": ["This functional's exchange is a GGA's, which makes a magnetic insulator's gap far too narrow, or closes it. In our test rev-vdW-DF2 gave NiCl₂ 1.0 eV, where HSE06 gave 4.2.", "The ground state's runs didn't search the filling of the open d or f shell, so a state of lower energy, perhaps with a gap, may have been missed."]}, "notes": ["This functional's exchange is a GGA's, which makes a magnetic insulator's gap far too narrow, or closes it. In our test rev-vdW-DF2 gave NiCl₂ 1.0 eV, where HSE06 gave 4.2."], "structure": {"cell": {"a": 5.412, "b": 27.827, "c": 5.504}, "sites": [["La", "8f", 0, 0.0676, 0.4991], ["La", "8f", 0, 0.1984, 0.4895], ["Ni", "4a", 0, 0, 0], ["Ni", "8f", 0, 0.1389, 0.9976], ["O", "8e", 0.25, 0.0084, 0.25], ["O", "8e", 0.25, 0.133, 0.25], ["O", "8e", 0.25, 0.3543, 0.25], ["O", "8f", 0, 0.0692, 0.9446], ["O", "8f", 0, 0.2161, 0.0374]], "relaxed_in": "optB88-vdW", "starting_structure": "a measured one from the Crystallography Open Database", "before_relaxation": {"space_group": "Cmce", "cell": {"a": 5.413, "b": 27.96, "c": 5.462}, "sites": [["La", "8f", 0, 0.0674, 0.4985], ["La", "8f", 0, 0.1997, 0.4908], ["Ni", "4a", 0, 0, 0], ["Ni", "8f", 0, 0.138, 0.9963], ["O", "8e", 0.25, 0.0057, 0.25], ["O", "8e", 0.25, 0.1338, 0.25], ["O", "8e", 0.25, 0.3549, 0.25], ["O", "8f", 0, 0.0689, 0.9553], ["O", "8f", 0, 0.2147, 0.0301]]}}, "values": {"volume_Å3_per_atom": 12.19, "density_g_per_cm3": 7.15, "formation_energy_eV_per_atom": -2.645, "band_gap_eV": 0.0, "magnetic_order": "antiferromagnetic", "net_spin_moment_μB_per_formula_unit": 0.0, "largest_atomic_spin_moment_μB": 0.56}, "measured": ["Measured at an unlisted temperature: a = 5.413 Å, b = 27.960 Å and c = 5.462 Å (Ling et al., Journal of Solid State Chemistry 152, 517, 2000; COD 1521522). The relaxed volume is 0.3% larger. In the measured cell, the relaxed fractional coordinates put every atom within 0.08 Å of its measured place."], "notes_on_the_results": {"notes": ["Relaxed La₄Ni₃O₁₀: space group Cmce, 34 atoms in the primitive cell, 12.19 Å³ per atom, 7.15 g/cm³", "Neighbours: La1 has 12 O at 2.45 to 3.05 Å [LaO₁₂ cuboctahedron]. La2 has 9 O at 2.39 to 3.06 Å. Ni1 has 6 O (4 at 1.94 and 2 at 1.95 Å) [NiO₆ octahedron]. Ni2 has 6 O at 1.93 to 2.16 Å [NiO₆ octahedron, uneven bonds]. O1 and O3 have 2 Ni at 1.93 to 1.94 Å (166 to 169° apart) and 4 La (2 at 2.46 to 2.53 and 2 at 2.87 to 2.91 Å). O2 has 2 Ni at 1.95 Å (170° apart) and 4 La (2 at 2.62 and 2 at 2.65 Å). O4 has 2 Ni at 1.95 and 1.96 Å (162° apart) and 4 La (1 at 2.45, 2 at 2.72 and 1 at 3.05 Å). O5 has 1 Ni at 2.16 Å and 5 La at 2.39 to 3.06 Å. The shortest La–Ni distance is 3.17 Å, La–La 3.64 Å and Ni–Ni 3.84 Å.", "DFT ends in this structure both from the starting structure and from a learned potential's guess.", "Formation energy: −2.645 eV per atom, from double hcp La (space group P6_3/mmc), ferromagnetic fcc Ni (space group Fm-3m) and O₂ molecules.", "Magnetism: antiferromagnetic, with no net moment. Spins are opposed in all of the Ni2–Ni2 pairs at 3.84 Å and in all at 3.88 Å. The spins form (110) layers 1.2 to 1.5 Å apart, two up and two down. The pairs that O bridges at over 140° are Ni–O–Ni at 3.84 Å (169°) and 3.88 Å (170°), all opposed. The moments within atomic spheres, whose radii are about 0.4 of each atom's shortest bond and so grow with it, are Ni2 ±0.56, O5 ±0.05 μB.", "This is the lowest state found from eight collinear starts. On the structure relaxed from parallel spins, rougher runs with fewer k-points give the states these energies in meV per magnetic atom, by the share of Ni2–Ni2 pairs that are opposed: this order (all at 3.84 Å, all at 3.88 Å, all at 6.73 Å and none at 6.75 Å), −14.1; none at 3.84 Å, none at 3.88 Å, all at 6.73 Å and all at 6.75 Å (0.3 μB on Ni), −0.3; parallel (no moment on Ni), 0; no moments, +3.6. With each relaxed and with the full k-points, this state lies 7.1 meV per magnetic atom below parallel spins. The atoms that count as magnetic here are 2/3 of the Ni.", "Band gap (optB88-vdW): none, so it is a metal. The density of states at the Fermi level, averaged over about 0.1 eV, is 0.20 per eV per atom."]}, "run_times": {"this_calculation": ["The learned potential PET-OMat, first guess at the structure, which DFT may not use (34 atoms): 14 s on 4 vCPUs (AMD EPYC).", "VASP, optB88-vdW single point, 13 runs: from 8.1 min (34 atoms, 30 k-points, light settings) to 9.4 h (68 atoms, 24 k-points, spin-polarised, light settings) on 32 vCPUs, summing to 18 h.", "The learned potential PET-OMat, finite-difference Hessian to precondition DFT's relaxation, 7 runs (34 atoms): 11 to 16 s each on 4 vCPUs, summing to 93 s.", "VASP, optB88-vdW relaxation, 7 runs (34 atoms, spin-polarised): from 49 min (60 k-points, 3 steps) to 3.1 h (60 k-points, 5 steps) on 32 vCPUs, summing to 12 h.", "VASP, optB88-vdW single point with band energies (34 atoms, 100 k-points, bands at 77 k-points, spin-polarised): 3.6 h on 32 vCPUs (AMD EPYC).", "Together these used 1063 vCPU-hours."]}}